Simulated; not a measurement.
{"formula": "Rb3HgZn2F9", "space_group": "P-3m1", "property": "band gap", "method": {"name": "HSE06, without phonons or spin–orbit coupling, but for the values that name the coupling", "program": "dft"}, "notes": ["HSE06's band edges were sought on its k-mesh, at points where the ground state's bands lie at or near their edges, and where its own levels pointed to a narrower gap. So a place that symmetry doesn't fix is usually taken from those bands, and is only rough.", "The change that spin–orbit coupling makes to the gap is from HSE06 made self-consistent with it.", "Coordinates of k are in the reciprocal axes of the conventional cell."], "values": {"band_gap_eV": 4.24, "gap_type": "indirect", "valence_top_at": "A", "conduction_bottom_at": "Γ", "least_direct_gap_eV": 4.59, "least_direct_gap_at": "near k = (0.06, 0, 0.15)", "band_gap_with_spin_orbit_eV": 4.18, "least_direct_gap_with_spin_orbit_eV": 4.53}, "structure": {"cell": {"a": 5.98, "c": 7.387}, "sites": [["Rb", "1a", 0, 0, 0], ["Rb", "2d", "1/3", "2/3", 0.3326], ["Hg", "1b", 0, 0, 0.5], ["Zn", "2d", "1/3", "2/3", 0.8488], ["F", "3e", 0.5, 0, 0], ["F", "6i", 0.1768, 0.8232, 0.685]], "relaxed_in": "r²SCAN", "starting_structure": "a calculated one from the Alexandria database"}, "ground_state": {"method": "r²SCAN", "program": "dft", "energy_above_hull_meV_per_atom": 2, "band_gap_eV": 2.74, "band_gap_with_spin_orbit_eV": 2.69, "magnetic_order": "none"}, "notes_on_the_results": {"on_the_method": {"known_error": "In our tests on ten ionic halides to which it gave 4 to 6 eV, HSE06 was 1.1 to 2.6 eV narrower than the measured band gap."}}, "run_times": {"this_property": ["HSE06 single point with band energies, 2 runs (15 atoms): 13 s (18 k-points, bands at 1 k-point) and 33 s (48 k-points, bands at 3 k-points) on 16 vCPUs (Intel Xeon).", "HSE06+SOC single point with band energies (15 atoms, 18 k-points, bands at 1 k-point): 1.7 min on 16 vCPUs (Intel Xeon).", "Together these used 39 vCPU-minutes."]}}